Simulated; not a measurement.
{"material": "amorphous Fe₈₃P₁₂Co₅", "nominal_atomic_percent": {"Co": 5.0, "Fe": 83.0, "P": 12.0}, "how_its_cells_were_made": "The learned potential PET-OMat-S 1.0 cooled 4 melts of about 100 atoms (starting temperature 1600 to 1700 K) at 17 to 56 K/ps, with its pressure corrected to DFT's, to 45% of their starting temperature, and then to 300 K in a few ps. VASP, in r²SCAN at one k-point, with collinear spin from a ferromagnetic start, then relaxed each glass's atoms and volume at 0 K. So fast a quench leaves more disorder than a real glass has, and the composition may really crystallise or unmix.", "cell": "Number 1 of 4. One cell's values scatter about the glass's.", "atoms_in_the_cell": {"Co": 5, "Fe": 86, "P": 13}, "structure": {"method": "A learned potential's quench, relaxed in r²SCAN by VASP.", "cubic_cell_side_angstrom": 10.76, "positions_angstrom": {"Co": [[4.25, 4.52, 2.76], [5.64, 10.24, 6.15], [1.68, 1.27, 4.09], [6.39, 5.96, 3.94], [6.25, 5.09, 1.36]], "Fe": [[8.6, 2.58, 9.36], [3.31, 8.12, 8.7], [4.66, 6.0, 8.71], [1.54, 7.29, 4.83], [7.19, 6.76, 0.14], [4.79, 1.93, 7.03], [8.19, 5.27, 2.53], [6.53, 10.01, 3.86], [6.39, 9.11, 0.12], [9.41, 7.5, 7.61], [4.01, 10.67, 4.37], [10.1, 7.64, 5.27], [1.2, 8.58, 7.03], [8.72, 5.03, 8.37], [3.42, 10.45, 7.27], [8.88, 4.53, 0.31], [2.53, 1.42, 0.04], [1.08, 1.93, 1.76], [7.18, 8.05, 2.36], [9.89, 9.64, 6.43], [1.06, 7.24, 8.97], [1.38, 9.72, 4.74], [2.51, 3.87, 1.03], [3.69, 9.81, 10.52], [1.05, 5.85, 0.37], [7.89, 0.22, 9.96], [2.11, 2.16, 8.29], [10.57, 0.02, 2.56], [0.05, 1.08, 9.66], [0.76, 8.4, 2.62], [0.73, 0.61, 7.06], [10.55, 3.1, 8.01], [0.7, 3.25, 10.36], [3.9, 5.6, 0.27], [7.09, 6.76, 8.27], [0.06, 4.29, 1.95], [9.57, 1.55, 0.89], [8.12, 5.79, 5.97], [5.59, 10.4, 8.69], [7.17, 1.06, 7.46], [6.33, 3.36, 3.02], [5.64, 1.14, 2.7], [10.42, 5.3, 4.23], [5.47, 6.2, 6.38], [2.16, 6.01, 2.58], [6.34, 1.66, 5.09], [1.06, 3.15, 5.89], [10.23, 9.4, 9.1], [4.02, 2.64, 4.48], [3.43, 8.52, 5.84], [7.98, 10.61, 5.56], [5.72, 4.11, 5.35], [9.54, 6.81, 10.07], [9.14, 1.85, 6.1], [1.95, 3.66, 3.5], [2.28, 5.03, 8.95], [10.39, 2.62, 3.83], [7.45, 8.11, 5.72], [4.93, 9.54, 2.06], [8.09, 3.66, 4.56], [8.25, 1.25, 3.5], [7.65, 9.43, 7.76], [7.21, 2.37, 0.78], [4.81, 6.88, 2.21], [3.47, 1.91, 2.29], [5.35, 8.31, 7.4], [9.04, 9.28, 3.67], [9.25, 9.17, 0.89], [3.16, 8.34, 3.38], [1.81, 10.14, 9.02], [0.91, 10.3, 0.53], [2.49, 10.44, 2.29], [2.7, 7.95, 0.94], [3.94, 3.41, 9.37], [2.83, 6.5, 6.99], [7.52, 10.59, 1.69], [7.44, 3.45, 7.11], [5.32, 8.11, 4.44], [6.63, 4.47, 9.81], [4.92, 3.16, 0.78], [5.39, 0.67, 0.35], [3.87, 6.03, 4.54], [9.84, 6.77, 1.8], [0.26, 5.81, 6.89], [6.09, 2.16, 9.26], [3.35, 4.06, 6.72]], "P": [[0.0, 5.1, 9.23], [9.62, 4.04, 6.14], [0.44, 8.12, 0.26], [2.71, 1.53, 6.05], [8.51, 6.97, 3.89], [4.74, 7.65, 10.52], [10.24, 0.41, 4.73], [9.32, 0.57, 8.02], [1.86, 5.16, 5.23], [8.16, 8.48, 9.67], [8.73, 3.17, 2.32], [3.92, 1.02, 9.15], [5.43, 4.13, 7.73]]}}, "density": {"method": "The volume that VASP's r²SCAN gave after the learned potential's quench.", "known_error": "Against 31 measured amorphous metals it was 3% high on average, and its root-mean-square error in a change was 9%.", "g_per_cm3": 7.33}}